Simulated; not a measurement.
{"formula": "CdZnO2", "space_group": "Pna2_1", "property": "large polarons", "method": {"name": "r²SCAN, by Fröhlich's model and Feynman's solution of it, from the band masses, the Born charges and the vibrations at Γ", "program": "dft", "known_error": "In our tests on six simple semiconductors and halides, the electrons' coupling lay within 20% of the value that follows from measurements in five (listed by Devreese, arXiv:cond-mat/0004497) and was half of it in CuCl (whose measured phonon we took from memory), and holes, edges of d or f bands and compounds of Pb, Bi or Po weren't tested."}, "notes": ["Masses are in electron masses, at the polar phonons' energy from each band edge, and α is the Fröhlich coupling. The model leaves out short-range forces, which can trap a carrier whatever its α.", "The remaining notes are on the crystal's structure and ground state.", "The gap of an oxide of Zn, Cd, In or tetravalent Sn in r²SCAN is often half the real one."], "caution": "Some of these results are doubtful; see the notes after them.", "structure": {"cell": {"a": 5.896, "b": 6.891, "c": 5.452}, "sites": [["Cd", "4a", 0.0898, 0.1229, 0], ["Zn", "4a", 0.0765, 0.6266, 0.0028], ["O", "4a", 0.0614, 0.6076, 0.3634], ["O", "4a", 0.1004, 0.1423, 0.4069]], "relaxed_in": "r²SCAN", "starting_structure": "a calculated one from the Alexandria database"}, "values": {"electron_frohlich_coupling": 0.416, "electron_polaron_binding_meV": 25, "electron_polaron_mass_m_e": 0.13, "hole_frohlich_coupling": 1.45, "hole_polaron_binding_meV": 89, "hole_polaron_mass_m_e": 2.4, "mean_longitudinal_polar_phonon_meV": 60}, "ground_state": {"method": "r²SCAN", "program": "dft", "energy_above_hull_meV_per_atom": 41, "magnetic_order": "none"}, "notes_on_the_results": {"notes": ["ε∞ is 5.83 and ε₀ is 11.1, and 1/ε∞ − 1/ε₀, as a mean over directions, is 0.0812. The longitudinal polar modes that screen most lie at about 60 meV.", "Electrons, at Γ: the conductivity mass is 0.13, and α uses ⟨√m⟩² = 0.11. Summed over the polar modes, α is 0.42, and with a mean phonon of 60 meV the length √(ħ/2mω) is 23.5 Å. The polaron is bound by 25.1 meV, and its mass is 0.13.", "Holes, at Γ: the conductivity mass is 1.8, and α uses ⟨√m⟩² = 1.4, over 2 bands. Summed over the polar modes, α is 1.45, and with a mean phonon of 60 meV the length √(ħ/2mω) is 6.8 Å. The polaron is bound by 88.6 meV, and its mass is 2.4. With the band's anisotropy, the coupling adds to the polaron's mass, to first order, as α = 1.70 would in a round band. By direction and band, the masses run from about 0.13 to 3.1 or more, so one mass stands for them only roughly.", "Each band within 0.12 eV of an edge is calculated out to 0.4 Å⁻¹ from it, and interpolated smoothly between the calculated directions. The conductivity mass is from the carriers' mean squared speed in those bands, by Boltzmann's weights. Their kT is set to two fifths of the phonons' energy, so that a parabolic band's current would be carried at that energy.", "For the coupling and the range of masses, a band is taken as a parabola in each direction, which understates α and the polaron's mass where it flattens further out. Where it doesn't reach the phonons' energy, the parabola is fitted where it comes nearest to that, and is rough. In the coupling, a split-off band counts by its Boltzmann factor at 300 K, or is left out if it's over 0.04 eV away and flat in some direction. A polaron's mass is the conductivity mass times the factor that Feynman's whole solution gives for the ellipsoid that best fits its band.", "With so narrow a calculated gap, ε∞ and a light band's mass can be far off, and the polarons' values with them.", "The remaining notes are on the crystal's structure and ground state.", "Learned potentials relaxed some other structures of this formula and put them higher, and DFT didn't calculate them, so one may still be lower."]}, "run_times": {"this_property": ["r²SCAN DFPT Γ-point phonons, permittivity and Born charges with their ground state (16 atoms, 160 k-points, further k-points of its own for the field's response): 6.5 min on 16 vCPUs (AMD EPYC).", "r²SCAN single point with band energies (16 atoms, 96 k-points, bands at 56 k-points): 18 s on 16 vCPUs (AMD EPYC).", "Together these used 1.8 vCPU-hours."]}}